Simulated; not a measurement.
{"formula": "Sr2Fe2As2N", "space_group": "C2/m", "property": "band gap", "method": {"name": "HSE06, without phonons or spin–orbit coupling", "program": "dft", "known_error": "In our tests on 44 magnetic insulators of 3d metals, HSE06 missed the measured gap, mostly an edge of absorption, by 0.7 eV on average, and was usually too wide."}, "notes": ["Whether the gap is direct is judged in the zone of the magnetic cell, which is 4 times as large as the crystal's primitive cell and folds its bands.", "HSE06 can open a false gap in a magnetic chalcogenide, pnictide or intermetallic compound of V, Cr, Fe, Co or Ni that is really a metal, or make a real gap far too wide: in one of our tests three times the measured one.", "The remaining notes are on the crystal's structure and ground state.", "r²SCAN's large moments can open a gap in a chalcogenide or pnictide of Fe, Co or Ni that is really a metal, as FeSe is, though a real gap may also be over twice as wide.", "r²SCAN can choose the wrong magnetic order, or give one to a crystal that really has none."], "caution": "The crystal's structure or ground state is in some doubt; see the notes after the results.", "structure": {"cell": {"a": 11.432, "b": 3.969, "c": 7.228, "beta": 122.27}, "sites": [["Sr", "4i", 0.4489, 0, 0.7056], ["Fe", "4i", 0.1798, 0, 0.066], ["As", "4i", 0.1875, 0, 0.7301], ["N", "2a", 0, 0, 0]], "relaxed_in": "r²SCAN", "starting_structure": "a calculated one from the Alexandria database"}, "values": {"band_gap_eV": 1.24, "gap_type": "indirect", "least_direct_gap_eV": 1.27}, "ground_state": {"method": "r²SCAN", "program": "dft", "energy_above_hull_meV_per_atom": 0, "band_gap_eV": 0.55, "magnetic_order": "antiferromagnetic"}, "notes_on_the_results": {"notes": ["The remaining notes are on the crystal's structure and ground state.", "In its magnetic order, a distortion shifts atoms by up to 0.02 Å, which is averaged out in the structure that is given."]}, "run_times": {"this_property": ["HSE06 single point with band energies (28 atoms, 18 k-points, bands at 7 k-points, spin-polarised): 88 s on 32 vCPUs (AMD EPYC)."]}}